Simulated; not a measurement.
{"material": "amorphous SiO₂/largely crystalline HfO₂ with an oxide layer of 75% Pa and 25% Eu", "family": "dipole layers between amorphous silica and largely crystalline hafnia", "design": {"dopant": "Pa", "codopant": "Eu", "share": 25}, "added_cations_1e14_per_cm2": {"Eu": 1.81, "Pa": 5.44}, "method": "Learned potentials made this structure. NEP89 quenched the two films, and PET-MAD relaxed them, and then, with every mass set to 25 u, melted the middle of the stack at 5000 K, held it at 3200 K for 4.5 ps, cooled it to 1400 K in 9 ps and then to 100 K, and relaxed it. r²SCAN in VASP at 420 eV (PAW, Γ point, dipole correction) then relaxed it for up to 12 steps, towards 0.12 eV/Å. Atoms tagged 0 stayed where the potentials put them, and those tagged 2 moved as one body. A threshold shift is the vacuum step of a blank, which is the same stack with a layer of HfO₂, less this stack's. The learned potential is poor for open 4f shells, so it melted Y in place of Eu, and only the DFT relaxation tells the two apart. There Eu is trivalent, with its 4f electrons held in the core, so their levels are left out of the gap. Our DFT code has no PAW file of Eu, Gd or Yb with 4f in the core, so VASP calculated these cells. The undoped ones are our DFT code's.", "check_against_measurements": "This method missed its check: for six elements, differences between mean shifts were 0.32 V off, where 0.25 was allowed and predicting no change gives 0.44. That supports a large change's direction, and not its size. The other quantities are unchecked. No measured shift was compared for Eu. No measured shift was compared for Pa.", "limits": "There is no silicon channel, gate metal or fixed charge, and the layer was put at the interface by hand. The potentials have no explicit long-range electrostatics. PET-MAD's energies favour large dipoles more than r²SCAN's do, so it probably exaggerates differences between layers. The slab's free faces can set its gap. The melt's height is fixed by an assumed volume for each oxide, which the added thickness mostly repeats.", "note": "This is one small glass. Its step scatters from glass to glass by 0.6 to 1.2 V, depending on the layer, so only the mean of many is a prediction. A state's shares are of its weight inside VASP's PAW spheres, and another division would give other shares.", "zero_of_the_shifts": "The blank only adds HfO₂ to HfO₂, which should shift nothing, yet its vacuum step lies 0.26 ± 0.05 V from that of the stack with no layer, for an unknown cause. So the zero of these shifts is unsure by about that much, and those from the blank were mostly more negative than the measured ones.", "threshold_shift_of_all_cells_V": {"mean": -0.34, "standard_error": 0.055, "cells": 128, "mean_from_the_stack_with_no_layer": -0.075}, "r2SCAN": {"vacuum_step_hafnia_less_silica_eV": -1.247, "slab_gap_eV": 2.526, "highest_filled_state_shares": {"O": 0.96, "Si": 0.0, "Hf": 0.01, "Pa": 0.01, "Eu": 0.02}, "lowest_empty_state_shares": {"O": 0.02, "Si": 0.0, "Hf": 0.0, "Pa": 0.98, "Eu": 0.0}, "threshold_shift_V": -0.752, "largest_force_left_eV_per_angstrom": 0.381, "dopants": {"Eu": {"effective_coordination_number": 6.38, "oxygen_bond_angstrom": 2.36, "share_of_its_oxygens_on_Si": 0.43, "share_of_its_oxygens_on_Hf": 0.43}, "Pa": {"effective_coordination_number": 5.26, "oxygen_bond_angstrom": 2.194, "share_of_its_oxygens_on_Si": 0.31, "share_of_its_oxygens_on_Hf": 0.46}}, "Si_O_Si_bridges": 42, "oxygens_on_one_Si": 12, "O_O_bonds": 0}, "HSE06_on_that_structure": {"slab_gap_eV": 4.094}, "structure_from_the_learned_potentials": {"cell_angstrom": [10.5, 10.5, 30.0], "elements": "O O O O Si O O Si O O O Si O O Si O O Si O O O O O O O O O O Si O Si O Si O O Si O Si O O O O Si O Si O O Si O O Si Si Si O O Si O O O O O Si Si O Si Si O Si Si Si O O O O O O O O O O O Hf Hf O Hf Hf O O O O O O O O O O O O O Hf O Hf O Hf O O O Hf O O O O Hf O O O O O Hf O Hf O Hf Hf Hf Hf Hf Hf Hf Hf O O O Hf Hf O O Hf O O O Hf O Hf Pa O Pa Pa O O O Eu O O O O O O O Eu O O O O O Pa Pa O Pa O", "tags": "10111101010011110011001101001001100010001001010101010111000000010100100111211111222121211122212122222212121112221111221211211111212212222222111211111111111111111111111111", "positions_angstrom": [[1.105, 1.755, 10.286], [8.316, 8.392, 5.632], [2.694, 5.887, 12.186], [2.072, 0.215, 12.126], [1.168, 1.584, 11.933], [6.667, 3.46, 10.43], [6.318, 6.711, 5.454], [5.054, 3.561, 10.363], [1.421, 1.264, 5.708], [7.891, 9.158, 15.38], [6.534, 1.057, 6.133], [5.37, 5.598, 6.146], [3.829, 10.126, 10.319], [4.426, 4.819, 9.538], [7.745, 10.436, 11.053], [10.392, 1.262, 12.884], [9.181, 1.003, 5.774], [1.27, 0.757, 9.005], [8.419, 1.332, 10.584], [6.178, 0.197, 10.729], [0.269, 9.429, 5.909], [5.67, 9.144, 5.941], [7.585, 6.199, 12.287], [3.33, 7.145, 9.695], [2.613, 5.385, 7.749], [3.739, 5.04, 15.93], [7.86, 4.992, 8.31], [8.038, 2.604, 7.491], [6.129, 6.546, 12.896], [3.978, 0.631, 5.909], [2.709, 4.539, 6.365], [9.195, 6.243, 10.174], [3.512, 6.972, 11.33], [3.137, 3.019, 6.662], [5.168, 0.045, 8.206], [8.206, 8.943, 8.533], [1.334, 9.777, 9.751], [0.126, 0.5, 6.291], [1.202, 4.577, 5.772], [2.591, 0.856, 8.078], [4.588, 2.127, 9.723], [9.595, 8.329, 7.954], [6.825, 8.054, 6.215], [5.075, 6.873, 11.669], [2.78, 1.459, 6.577], [4.445, 3.625, 11.891], [8.992, 4.563, 5.97], [9.138, 6.322, 11.797], [10.44, 6.802, 5.98], [6.205, 7.988, 13.651], [10.389, 5.257, 6.453], [2.444, 9.68, 10.917], [3.793, 6.082, 8.589], [10.17, 5.243, 12.446], [9.285, 3.632, 10.06], [6.363, 8.486, 15.188], [3.939, 5.173, 5.477], [8.042, 10.459, 7.967], [7.034, 8.044, 7.844], [0.086, 0.824, 7.904], [4.993, 6.322, 7.546], [9.786, 8.22, 6.339], [7.77, 4.099, 6.96], [8.181, 9.139, 10.129], [9.235, 4.966, 9.18], [4.983, 0.558, 9.722], [6.305, 4.276, 6.302], [5.329, 0.082, 6.583], [8.123, 2.9, 10.963], [7.97, 1.132, 6.856], [10.423, 5.112, 8.088], [2.697, 8.344, 11.818], [8.58, 2.268, 19.263], [9.858, 3.828, 20.877], [5.681, 7.226, 24.492], [4.364, 7.29, 20.842], [1.138, 6.479, 16.566], [10.108, 0.011, 16.465], [10.143, 3.558, 16.134], [2.44, 5.606, 19.153], [8.444, 1.975, 22.73], [1.724, 8.972, 24.118], [4.31, 0.223, 23.019], [5.993, 7.264, 16.163], [9.558, 3.725, 23.019], [3.196, 8.871, 20.255], [5.722, 5.469, 22.536], [6.98, 5.245, 20.139], [1.896, 2.799, 20.286], [4.977, 5.686, 18.22], [8.123, 7.221, 24.544], [2.871, 0.222, 24.543], [3.195, 5.473, 22.731], [8.779, 1.631, 14.973], [0.43, 7.224, 24.49], [2.615, 10.371, 16.276], [5.681, 3.722, 24.494], [0.473, 8.971, 22.533], [2.872, 3.722, 24.546], [1.723, 5.472, 24.118], [8.123, 0.222, 24.542], [6.976, 8.971, 24.12], [9.586, 6.064, 14.821], [1.724, 1.97, 24.118], [9.724, 7.081, 20.872], [0.472, 5.473, 22.532], [8.263, 9.272, 19.345], [10.379, 8.921, 20.35], [0.138, 8.901, 18.339], [3.194, 1.974, 22.73], [8.446, 8.972, 22.729], [8.443, 5.473, 22.728], [8.805, 9.073, 17.338], [0.511, 9.164, 14.221], [10.152, 5.276, 18.814], [2.863, 7.838, 14.732], [8.122, 3.724, 24.546], [5.722, 1.964, 22.536], [9.258, 1.895, 16.912], [0.471, 1.964, 22.534], [1.46, 10.428, 17.871], [5.702, 1.943, 19.233], [6.974, 1.971, 24.12], [3.681, 1.973, 20.151], [9.81, 5.547, 16.74], [0.819, 5.751, 20.398], [0.122, 1.999, 20.312], [5.064, 5.5, 20.211], [4.309, 3.724, 23.022], [8.42, 4.308, 19.327], [2.872, 7.222, 24.544], [5.722, 8.97, 22.536], [4.177, 0.143, 20.883], [9.56, 0.223, 23.017], [6.974, 5.472, 24.12], [3.194, 8.972, 22.729], [0.431, 3.724, 24.488], [4.31, 7.224, 23.019], [5.682, 0.224, 24.492], [0.43, 0.223, 24.49], [7.626, 0.617, 17.474], [9.31, 10.397, 14.117], [8.285, 3.188, 12.51], [9.56, 7.223, 23.017], [0.727, 6.968, 13.864], [1.586, 4.886, 14.335], [3.099, 6.514, 17.292], [3.093, 9.817, 14.314], [0.35, 1.582, 18.292], [1.722, 2.934, 12.612], [5.56, 9.955, 18.501], [5.972, 5.075, 16.235], [9.601, 0.284, 20.915], [8.086, 10.132, 12.592], [3.246, 1.243, 18.328], [5.421, 2.622, 16.286], [1.6, 7.661, 20.566], [9.852, 7.679, 12.35], [3.546, 1.18, 14.167], [9.957, 3.449, 13.78], [3.005, 8.558, 18.308], [4.369, 3.759, 20.859], [1.574, 10.268, 20.014], [8.749, 7.164, 17.224], [5.511, 5.385, 13.876], [3.325, 4.209, 13.536], [7.081, 0.476, 19.652], [7.964, 4.385, 17.369], [5.044, 0.876, 17.021], [5.27, 9.721, 15.386]]}, "structure_after_r2SCAN": {"cell_angstrom": [10.5, 10.5, 30.0], "elements": "O O O O Si O O Si O O O Si O O Si O O Si O O O O O O O O O O Si O Si O Si O O Si O Si O O O O Si O Si O O Si O O Si Si Si O O Si O O O O O Si Si O Si Si O Si Si Si O O O O O O O O O O O Hf Hf O Hf Hf O O O O O O O O O O O O O Hf O Hf O Hf O O O Hf O O O O Hf O O O O O Hf O Hf O Hf Hf Hf Hf Hf Hf Hf Hf O O O Hf Hf O O Hf O O O Hf O Hf Pa O Pa Pa O O O Eu O O O O O O O Eu O O O O O Pa Pa O Pa O", "tags": "10111101010011110011001101001001100010001001010101010111000000010100100111211111222121211122212122222212121112221111221211211111212212222222111211111111111111111111111111", "positions_angstrom": [[1.142, 1.827, 10.219], [8.316, 8.392, 5.632], [2.79, 5.934, 12.324], [2.254, 0.364, 12.035], [1.248, 1.695, 11.846], [6.633, 3.449, 10.37], [6.318, 6.711, 5.454], [5.023, 3.551, 10.38], [1.421, 1.264, 5.708], [7.763, 9.45, 15.194], [6.534, 1.057, 6.133], [5.37, 5.598, 6.146], [3.851, 10.007, 10.221], [4.409, 4.803, 9.54], [7.733, 10.467, 11.022], [10.459, 1.329, 12.741], [9.181, 1.003, 5.774], [1.27, 0.757, 9.005], [8.382, 1.365, 10.536], [6.148, 0.205, 10.76], [0.269, 9.429, 5.909], [5.67, 9.144, 5.941], [7.621, 6.363, 12.212], [3.271, 7.103, 9.717], [2.613, 5.385, 7.749], [3.608, 5.4, 15.734], [7.86, 4.992, 8.31], [8.038, 2.604, 7.491], [6.154, 6.705, 12.803], [3.978, 0.631, 5.909], [2.709, 4.539, 6.365], [9.187, 6.307, 10.102], [3.516, 6.989, 11.344], [3.137, 3.019, 6.662], [5.168, 0.045, 8.206], [8.206, 8.943, 8.533], [1.292, 9.805, 9.798], [0.126, 0.5, 6.291], [1.202, 4.577, 5.772], [2.591, 0.856, 8.078], [4.514, 2.095, 9.808], [9.595, 8.329, 7.954], [6.825, 8.054, 6.215], [5.099, 6.961, 11.564], [2.78, 1.459, 6.577], [4.48, 3.667, 11.936], [8.992, 4.563, 5.97], [9.172, 6.468, 11.713], [10.44, 6.802, 5.98], [6.174, 8.176, 13.495], [10.389, 5.257, 6.453], [2.47, 9.693, 10.885], [3.793, 6.082, 8.589], [10.266, 5.377, 12.268], [9.285, 3.648, 10.065], [6.225, 8.831, 14.977], [3.939, 5.173, 5.477], [8.042, 10.459, 7.967], [7.034, 8.044, 7.844], [0.086, 0.824, 7.904], [4.993, 6.322, 7.546], [9.786, 8.22, 6.339], [7.77, 4.099, 6.96], [8.162, 9.154, 10.128], [9.235, 4.966, 9.18], [4.974, 0.54, 9.719], [6.305, 4.276, 6.302], [5.329, 0.082, 6.583], [8.088, 2.926, 10.928], [7.97, 1.132, 6.856], [10.423, 5.112, 8.088], [2.67, 8.372, 11.814], [8.378, 2.525, 18.962], [9.594, 4.089, 20.635], [5.346, 7.516, 24.24], [4.062, 7.566, 20.632], [0.957, 6.702, 16.239], [10.031, 0.105, 16.259], [10.056, 3.735, 16.112], [2.09, 5.954, 18.873], [8.109, 2.265, 22.477], [1.389, 9.262, 23.866], [3.975, 0.513, 22.766], [5.804, 7.704, 16.037], [9.222, 4.015, 22.766], [2.869, 9.14, 20.133], [5.387, 5.76, 22.284], [6.724, 5.446, 19.871], [1.63, 3.005, 20.015], [4.705, 6.033, 18.08], [7.788, 7.511, 24.292], [2.536, 0.512, 24.29], [2.86, 5.763, 22.478], [8.852, 1.782, 14.79], [0.095, 7.515, 24.238], [2.535, 10.356, 16.184], [5.346, 4.012, 24.241], [0.138, 9.261, 22.281], [2.537, 4.012, 24.294], [1.388, 5.762, 23.866], [7.788, 0.512, 24.29], [6.641, 9.262, 23.867], [9.574, 6.013, 14.571], [1.389, 2.26, 23.866], [9.396, 7.36, 20.637], [0.137, 5.763, 22.28], [7.96, 9.477, 19.054], [10.047, 9.188, 20.148], [-0.106, 9.048, 18.174], [2.859, 2.264, 22.477], [8.111, 9.262, 22.477], [8.108, 5.764, 22.476], [8.616, 9.24, 17.126], [0.686, 9.433, 14.053], [9.88, 5.595, 18.612], [2.777, 7.931, 14.631], [7.787, 4.014, 24.293], [5.387, 2.254, 22.284], [9.17, 2.042, 16.743], [0.136, 2.254, 22.282], [1.253, 10.541, 17.711], [5.392, 2.286, 18.839], [6.639, 2.261, 23.868], [3.432, 2.266, 19.842], [9.656, 5.73, 16.541], [0.516, 6.062, 20.194], [-0.145, 2.23, 20.093], [4.846, 5.788, 20.069], [3.974, 4.014, 22.77], [8.205, 4.543, 19.106], [2.537, 7.512, 24.291], [5.387, 9.26, 22.283], [3.871, 0.448, 20.611], [9.225, 0.514, 22.765], [6.64, 5.762, 23.868], [2.859, 9.263, 22.476], [0.096, 4.014, 24.236], [3.974, 7.514, 22.767], [5.347, 0.514, 24.239], [0.096, 0.513, 24.238], [7.556, 0.809, 17.217], [9.366, 10.537, 14.01], [8.233, 3.281, 12.46], [9.225, 7.513, 22.764], [0.819, 6.888, 13.747], [1.573, 4.861, 14.26], [2.901, 6.819, 17.108], [2.852, 9.955, 14.203], [0.139, 1.69, 18.12], [1.824, 3.013, 12.542], [5.313, 10.375, 18.014], [5.915, 5.469, 16.138], [9.273, 0.548, 20.671], [8.119, 10.199, 12.548], [2.926, 1.558, 18.012], [5.142, 3.131, 15.887], [1.284, 7.928, 20.409], [9.928, 7.783, 12.344], [3.334, 1.568, 14.511], [9.983, 3.59, 13.704], [2.706, 8.836, 18.203], [4.059, 4.06, 20.602], [1.27, 10.506, 19.832], [8.537, 7.347, 16.837], [5.558, 5.56, 13.805], [3.426, 4.152, 13.66], [6.758, 0.743, 19.202], [7.828, 4.652, 17.146], [4.548, 1.331, 16.526], [5.101, 10.064, 15.017]]}, "run_times": ["melt and quench of 2 cells with the learned potential PET-MAD, 64 runs (170 atoms): 2,748 to 5,863 s each on 4 vCPUs (AMD EPYC, Intel Xeon).", "r²SCAN relaxation in VASP, 128 runs (170 atoms): 1,240 to 6,112 s each on 16 vCPUs (AMD EPYC, Intel Xeon).", "HSE06 single point in VASP, 4 runs (170 atoms): 1,778 to 3,280 s each on 16 vCPUs (AMD EPYC)."]}